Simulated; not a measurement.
{"formula": "K3NaRu2O8", "space_group": "C2/c", "property": "orbital make-up of the electronic states", "method": {"name": "r²SCAN, with Löwdin's projections of the states", "program": "our DFT code", "known_error": "In our tests on 61 crystals, our DFT code and VASP agreed within 0.05 eV on a centre and 1 point on a share nine times in ten, but another choice of orbitals often changes a share by 10 to 60% of itself, and typically moves a centre by 0.1 eV, or by 0.3 for an early metal's d and 0.7 for a metal's p."}, "notes": ["Our DFT code projects the states on free atoms' orbitals, made orthogonal by Löwdin's method, and our own script averages over energy, so counts and shares are approximate.", "A shell's centre is the mean energy of the middle 80% of its filled states, over all its element's atoms, and its marks are the means around their 10% and 90% points. Its count includes its share of the bonds, so a formally empty shell has one too.", "What a shell has below the lowest energy that is counted, as in the 2s bands of N, O and F, is left out, so its count can be short.", "Energies are from the valence-band top, and states are counted down to −12 eV, or −17 for K 3p. A shell may have gaps between its marks, so its centre is a mean and needn't be a level. Weight in a distant band can pull a mark far out, and the centre too.", "The shares of the highest filled and the lowest empty state are means over any states that are degenerate with them. Those within 0.3 eV can differ, since a flatter band nearby can outweigh that state.", "The rest of the states lies in shells that aren't named, such as most elements' outer s, or in no orbital, as between the atoms. Most metals' empty p shells aren't projected on, so their neighbours' counts and shares take in part of that weight.", "The remaining notes are on the crystal's structure and ground state.", "r²SCAN can choose the wrong magnetic order, or give one to a crystal that really has none."], "caution": "The crystal's structure or ground state is in some doubt; see the notes after the results.", "values": {"filled_shells": {"K 3p": {"electrons_per_atom": 6.0, "centre_eV": -13.05, "lower_mark_eV": -13.2, "upper_mark_eV": -12.9}, "Ru 4d": {"electrons_per_atom": 5.4, "centre_eV": -5.77, "lower_mark_eV": -6.6, "upper_mark_eV": -1.2}, "O 2p": {"electrons_per_atom": 4.8, "centre_eV": -3.75, "lower_mark_eV": -6.4, "upper_mark_eV": -1.7}}, "shares_within_0.3_eV_of_the_valence_band_top_percent": {"O 2p": 58, "Ru 4d": 38, "the rest": 4}, "shares_within_0.3_eV_of_the_conduction_band_bottom_percent": {"Ru 4d": 49, "O 2p": 46, "the rest": 5}, "shares_of_the_highest_filled_state_percent": {"O 2p": 60, "Ru 4d": 37, "the rest": 3}, "shares_of_the_lowest_empty_state_percent": {"Ru 4d": 49, "O 2p": 44, "the rest": 6}}, "structure": {"cell": {"a": 10.244, "b": 5.958, "c": 15.145, "beta": 91.42}, "sites": [["K", "4e", 0, 0.0672, 0.25], ["K", "8f", 0.1706, 0.4705, 0.9188], ["Na", "4a", 0, 0, 0], ["Ru", "8f", 0.1648, 0.4749, 0.6427], ["O", "8f", 0.0677, 0.2336, 0.6234], ["O", "8f", 0.0836, 0.305, 0.0824], ["O", "8f", 0.1818, 0.4316, 0.2521], ["O", "8f", 0.1851, 0.0481, 0.4128]], "relaxed_in": "r²SCAN", "starting_structure": "a calculated one from the Materials Project"}, "ground_state": {"method": "r²SCAN", "program": "our DFT code", "energy_above_hull_meV_per_atom": 21, "magnetic_order": "antiferromagnetic"}, "notes_on_the_results": {"notes": ["The highest energy at which K 3p holds most of the states is −12.85 eV, and the next band begins 6.10 eV above that.", "The remaining notes are on the crystal's structure and ground state.", "Without a U, the gap in r²SCAN of a compound with moments on an open d shell can be several times too narrow.", "The ground state leaves out spin–orbit coupling, which is strong on Ru, and can change or remove the moments, and with them the order and any gap."]}, "run_times": {"this_property": ["Our DFT code, r²SCAN single point with density of states (56 atoms, 45 k-points, 240-point k-mesh for the density of states, spin-polarised): 7.8 min on 16 vCPUs (AMD EPYC)."]}}